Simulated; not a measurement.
{"formula": "YZrPd2", "space_group": "P4/mmm", "property": "plasma frequency and Fermi velocity", "method": {"name": "r²SCAN", "program": "Our DFT code and BoltzTraP2 26.3.1", "known_error": "In our tests on 28 metals, its plasma frequencies missed the measured ones by 13% in the median and were mostly too high, most of all in the magnets Fe and FeSn, at 1.7 and 2.6 times the measured."}, "notes": ["BoltzTraP2 interpolated the bands from 550 irreducible k-points. The sums over the Fermi surface are at 300 K, without spin–orbit coupling. The plasma frequency is Drude's, unscreened. All electrons are taken to have one mean free path λ, which isn't calculated. Correlations that make electrons heavier are left out."], "structure": {"cell": {"a": 3.394, "c": 7.022}, "sites": [["Y", "1a", 0, 0, 0], ["Zr", "1b", 0, 0, 0.5], ["Pd", "2h", 0.5, 0.5, 0.2858]], "relaxed_in": "r²SCAN", "starting_structure": "a calculated one from the Alexandria database"}, "values": {"plasma_frequency_eV": 5.02, "rms_fermi_velocity_1e5_m_per_s": 4.6, "resistivity_times_mean_free_path_1e-16_ohm_m2": 9.67, "lowest_plasma_frequency_eV": 4.25, "highest_plasma_frequency_eV": 5.36, "resistivity_times_mean_free_path_along_best_axis_1e-16_ohm_m2": 8.92, "resistivity_times_mean_free_path_along_worst_axis_1e-16_ohm_m2": 11.6}, "ground_state": {"method": "r²SCAN", "program": "our DFT code", "energy_above_hull_meV_per_atom": 70, "magnetic_order": "none"}, "repeats": [{"of": "a sum over the Fermi surface", "report": ["Fermi surface at 300 K, on the structure that our DFT code relaxed, by BoltzTraP2 on VASP's bands in r²SCAN without spin–orbit coupling.", "The plasma frequency is 5.40 eV in the ab plane and 4.25 along c, with a root mean square of 5.05. The root-mean-square velocity is 4.63 × 10⁵ m/s. On its own k-mesh and at 300 K, this sum has 0.92 states per eV and atom at the Fermi level.", "With one mean free path for all electrons, the resistivity times that path is 8.81 × 10⁻¹⁶ Ω m² in the ab plane and 11.8 along c, with a harmonic mean of 9.61.", "Each run chooses its own uniform k-mesh, which here has 18,772 points, so part of any difference from another run may be the mesh's."], "run_times": {"this_calculation": ["BoltzTraP2, band interpolation and Boltzmann transport, 4 runs (4 atoms, 4 bands): from 5 s (105 irreducible k-points) to 16 s (1,470 irreducible k-points) on 4 vCPUs, summing to 34 s."]}}], "notes_on_the_results": {"notes": ["The plasma frequency is 5.36 eV in the ab plane and 4.25 along c, with a root mean square of 5.02. On their own k-mesh, these sums have 0.92 states per eV and atom at the Fermi level.", "The resistivity times λ is 8.92 × 10⁻¹⁶ Ω m² in the ab plane and 11.6 along c, with a harmonic mean of 9.67."]}, "run_times": {"this_property": ["Our DFT code, r²SCAN single point with band energies, 5 runs (4 atoms, 512 k-points): from 10 s (bands at 105 k-points) to 24 s (bands at 550 k-points) on 4 vCPUs (Intel Xeon), summing to 84 s.", "BoltzTraP2, band interpolation and Boltzmann transport, 3 runs (4 atoms, 4 bands): from 5 s (105 irreducible k-points) to 7 s (550 irreducible k-points) on 4 vCPUs (AMD EPYC), summing to 17 s.", "Together these used 6.7 vCPU-minutes."]}}